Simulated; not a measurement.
{"formula": "BaAs2", "space_group": "Pc", "property": "point defect", "of": {"defect": "Si on As's site", "site": ["As", "2a", 0.1051, 0.4885, 0.2394]}, "method": {"name": "DD-RSH-CAM supercell at one k-point, with the atoms held where r²SCAN+rVV10 left them after a search in PBEsol, and corrected for its size", "program": "VASP 6.6.1, with our DFT code for the band gap and the permittivities, and pydefect 0.10.1 for the correction", "known_error": "Four deep acceptors' levels were 0.4 to 1.2 eV deeper than measured."}, "notes": ["Only the nearest neighbours are listed, so longer bonds may be left out."], "caution": "Some of these results are doubtful; see the notes after them.", "structure": {"cell": {"a": 6.58, "b": 12.606, "c": 8.099, "beta": 127.96}, "sites": [["Ba", "2a", 0, 0.0771, 0], ["Ba", "2a", 0.2791, 0.2741, 0.5697], ["Ba", "2a", 0.5516, 0.4163, 0.2027], ["As", "2a", 0.1051, 0.4885, 0.2394], ["As", "2a", 0.4305, 0.0777, 0.9055], ["As", "2a", 0.5727, 0.1083, 0.4622], ["As", "2a", 0.7189, 0.155, 0.2526], ["As", "2a", 0.8529, 0.3439, 1.0026], ["As", "2a", 0.898, 0.3467, 0.7138]], "relaxed_in": "r²SCAN+rVV10", "starting_structure": "a measured one from the Crystallography Open Database"}, "values": {"host_band_gap_eV": 0.79, "stable_charges": [0, -1], "transition_levels": [{"charges": "0/-1", "above_valence_band_eV": null, "below_conduction_band_eV": null}]}, "ground_state": {"method": "r²SCAN+rVV10", "program": "our DFT code", "energy_above_hull_meV_per_atom": 0, "magnetic_order": "none"}, "notes_on_the_results": {"notes": ["Charges from +3 to −1 were calculated, in a supercell of 54 atoms whose images lie 10.4 Å apart. There, at one mean-value k-point, away from Γ, VASP relaxed 19 defect structures with PBEsol, and then, with r²SCAN+rVV10, the best at each charge that the defect held. A relaxation stops, often at its first step in the second functional, once it is predicted to gain under 4 meV more in the first or 8 meV in the second, and that gain is counted. One that runs out of steps may have up to 50 meV left. The size correction (after Kumagai and Oba) uses a static permittivity of 16 to 22 by axis. Of three sites it is on the one that is lowest at a charge of −1, by 0.12 and 0.29 eV in PBEsol. Its other charges were started only there, and on another site its levels may differ. Of the six sites that As has, only three were calculated.", "VASP then ran DD-RSH-CAM on five of the defect's structures and on the perfect cell, with the atoms held. Those are the states that were stable in r²SCAN or might become so, and the hybrid hasn't tested any other charge. The valence-band top is the perfect cell's highest level, moved by r²SCAN's step from its k-point to the true top, and the gap of 0.8 eV is DD-RSH-CAM's by our DFT code. DD-RSH-CAM's share of exact exchange falls from 100% at short range to 8% at long range, which is the inverse of the crystal's electronic permittivity, and is half way between at 0.4 Å.", "A carrier is widely spread in the hybrid. In so small a cell its exchange with itself and the size correction then make its level too deep, so that isn't settled. In our tests such acceptors came out 0.15 to 0.35 eV deeper than measured.", "As the Fermi level rises through the gap, the defect's charge goes from 0 to −1. (0/−1) isn't settled, and came out 0.27 eV above the valence-band top and 0.51 eV below the conduction-band bottom. No positive state was found to be stable in the gap (though +2 misses by under 0.01 eV).", "Counting from the valence-band top, the study from r²SCAN+rVV10's energies, in HSE06's gap of 0.8 eV, has (0/−1) shallow, about 0.034 eV from the valence-band top by a hydrogen-like model.", "At a charge of −1, it has 2 As at 2.34 to 2.37 Å, where As had 2 As at 2.42 Å. At a charge of 0, with one unpaired electron and 53% of the atoms' spin on one Si and six As, it has 2 As at 2.33 to 2.37 Å, where As had 2 As at 2.42 Å.", "At a charge of 0 a carrier has a wide orbital, which in so small a cell gains up to 0.13 eV too much by exchange with itself, so it may be bound that much less.", "The remaining notes are on the crystal's structure and ground state.", "At its size, the gap in r²SCAN+rVV10 is typically 20 to 40% too narrow, by our tests, and can be under half the real one."]}, "run_times": {"this_property": ["Our DFT code, r²SCAN DFPT permittivity and Born charges with their ground state (18 atoms, 80 k-points, 196-point k-mesh for the density and further k-points of its own for the field's response): 9.9 min on 16 vCPUs (AMD EPYC).", "Our DFT code, RPA@r²SCAN dielectric matrix at one q-point with its ground state (18 atoms, 2 k-points, 2,210 empty bands, 100 eV screening cutoff): 1.7 min on 16 vCPUs (AMD EPYC).", "Our DFT code, DD-RSH-CAM single point (18 atoms, 32 k-points): 4.9 min on 32 vCPUs (AMD EPYC).", "Our DFT code, DD-RSH-CAM's screened stand-in single point with band energies (18 atoms, 32 k-points, bands at 5 k-points): 6.8 min on 32 vCPUs (AMD EPYC).", "Our DFT code, r²SCAN single point (18 atoms, 18 k-points): 29 s on 4 vCPUs (AMD EPYC).", "Our DFT code, r²SCAN single point (18 atoms, 80 k-points): 26 s on 16 vCPUs (AMD EPYC).", "Our DFT code, r²SCAN single point with band energies, 2 runs (18 atoms, 48 k-points): 47 s (bands at 21 k-points) and 56 s (bands at 108 k-points) on 16 vCPUs (AMD EPYC).", "Our DFT code, r²SCAN single point with band energies (18 atoms, 40 k-points, bands at 4 k-points): 43 s on 4 vCPUs (AMD EPYC).", "Our DFT code, HSE06 single point with band energies (18 atoms, 32 k-points, bands at 5 k-points): 5.3 min on 32 vCPUs (AMD EPYC).", "Our DFT code, r²SCAN DFPT Γ-point phonons, permittivity and Born charges with their ground state (18 atoms, 80 k-points, 196-point k-mesh for the density and further k-points of its own for the field's response): 11 min on 16 vCPUs (AMD EPYC).", "pydefect, finite-size charge corrections, 24 runs: 2 to 3 s each on 4 vCPUs (AMD EPYC), summing to 60 s.", "Its runs, timed or not, include those on the perfect crystal, and the semilocal search for the defect's structures."]}}